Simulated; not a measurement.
{"formula": "Sr2RhPd3Sn4", "space_group": "P-4m2", "property": "relaxed structure and formation energy", "method": {"name": "r²SCAN", "program": "dft", "known_error": "On alloys and other crystals with few anions or none in our tests, it missed measured formation enthalpies by 0.05 eV per atom and volumes by 1.5% on average. Its competing phases and elements may have used any of our builds. Put on one zero, their energies agreed within 0.13 meV per atom in nine of ten, but about one magnetic run in fifty ended in another state."}, "notes": ["A learned potential took the relaxation's first steps, and DFT finished it. No distortion of lower symmetry was looked for, except any that an order of spins or orbitals brings, so the crystal may be unstable against one.", "The values with spin–orbit coupling rest on a further run, with no atom moved. All the others leave it out.", "The hull is built from a list of measured and predicted phases of these elements, in the same method. Most of those were relaxed by a learned potential and then loosely by DFT, which in a few left the potential's cell as it was.", "In our tests the cohesive energies of 22 transition metals missed by 0.4 eV per atom on average, and a compound carries its elements' errors in proportion.", "The states at the Fermi level are averaged over about 0.1 eV.", "A label such as Pd1 counts that element's sites, in the structure's order.", "Our list of phases has no other structure of this formula, so none was compared.", "r²SCAN puts grey tin, the reference for Sn, about 0.1 eV per atom too far below white tin, the metal (against the real difference in Mehl et al., arXiv:2010.07168). So a metal's formation energy can be about 0.1 eV too high for each Sn atom, as our fit to measured intermetallics also finds, with a wide scatter. That changes its energy above the hull only where elemental Sn is a competing phase."], "values": {"formation_energy_eV_per_atom": -0.722, "energy_above_hull_meV_per_atom": 8, "cohesive_energy_eV_per_atom": 4.16, "band_gap_eV": 0.0, "states_at_fermi_level_per_eV_per_atom": 0.56, "unenhanced_sommerfeld_coefficient_mJ_per_K2_per_mol_of_atoms": 1.31, "density_g_per_cm3": 7.76, "volume_Å3_per_atom": 22.94, "magnetic_order": "none", "formation_energy_with_spin_orbit_eV_per_atom": -0.718, "band_gap_with_spin_orbit_eV": 0.0, "states_at_fermi_level_with_spin_orbit_per_eV_per_atom": 0.56, "dimensions_of_bonding": 3, "is_polar": false, "nearest_neighbours_Å": {"Pd–Sn": 2.65, "Rh–Sn": 2.65, "Sr–Pd": 3.48}, "neighbours": {"Sr": "6 Pd (4 at 3.48 and 2 at 3.55 Å), 8 Sn (4 at 3.50 and 4 at 3.61 Å) and 2 Rh at 3.55 Å [1 more Sn at 4.07 Å]", "Rh": "4 Sn at 2.65 Å, 4 Pd at 3.22 Å and 4 Sr at 3.55 Å", "Pd1": "4 Sn at 2.65 Å, 4 Rh at 3.22 Å and 4 Sr at 3.55 Å", "Pd2": "5 Sn (1 at 2.68 and 4 at 2.73 Å) and 4 Sr at 3.48 Å", "Sn1 and Sn2": "4 Pd at 2.73 Å, 4 Sn at 3.22 Å and 4 Sr at 3.61 Å [distorted cuboctahedron]", "Sn3": "2 Rh at 2.65 Å, 3 Pd (2 at 2.65 and 1 at 2.68 Å) and 4 Sr at 3.50 Å [1 more Sr at 4.07 Å]"}, "lowest_mixture_of_other_formulas": [{"formula": "SrPd2Sn2", "space_group": "P2_1/m", "share_of_atoms": 0.75, "formation_energy_eV_per_atom": -0.747, "structure_is_from": "OQMD"}, {"formula": "SrRh2Sn2", "space_group": "P4/nmm", "share_of_atoms": 0.25, "formation_energy_eV_per_atom": -0.679, "structure_is_from": "OQMD"}], "energy_above_that_mixture_meV_per_atom": 8}, "structure": {"cell": {"a": 4.556, "c": 11.055}, "sites": [["Sr", "2g", 0, 0.5, 0.2462], ["Rh", "1a", 0, 0, 0], ["Pd", "1b", 0.5, 0.5, 0], ["Pd", "2g", 0, 0.5, 0.6354], ["Sn", "1c", 0.5, 0.5, 0.5], ["Sn", "1d", 0, 0, 0.5], ["Sn", "2g", 0, 0.5, 0.878]], "relaxed_in": "r²SCAN", "before_relaxation": {"source": "a calculated one from the Alexandria database", "space_group": "P-4m2", "cell": {"a": 4.558, "c": 11.267}, "sites": [["Sr", "2g", 0, 0.5, 0.2466], ["Rh", "1a", 0, 0, 0], ["Pd", "1b", 0.5, 0.5, 0], ["Pd", "2g", 0, 0.5, 0.6371], ["Sn", "1c", 0.5, 0.5, 0.5], ["Sn", "1d", 0, 0, 0.5], ["Sn", "2g", 0, 0.5, 0.8763]]}}, "notes_on_the_results": {"notes": ["The formation energy is relative to fcc Sr (ferromagnetic in r²SCAN, unlike the real metal; the moments lower that metal by about 8 meV per Sr atom), fcc Rh, fcc Pd (ferromagnetic in r²SCAN, unlike the real metal; the moments lower that metal by about 10 meV per Pd atom) and grey Sn.", "No lower state came from starting with parallel or opposed spins."]}, "run_times": {"relaxation_and_ground_state": ["The learned potential PET-MAD, first guess at the structure, which DFT may not use (10 atoms): 10 s on 4 vCPUs (AMD EPYC).", "r²SCAN single point, 6 runs (10 atoms): from 14 s (144 k-points, light settings) to 34 s (384 k-points) on 4 vCPUs (AMD EPYC), summing to 2.3 min.", "r²SCAN single point, 3 runs (20 atoms, 72 k-points, spin-polarised, light settings): 16 to 23 s each on 16 vCPUs (AMD EPYC), summing to 58 s.", "r²SCAN relaxation (10 atoms, 192 k-points, 6 steps): 15 s on 16 vCPUs (AMD EPYC).", "r²SCAN single point with band energies (10 atoms, 196 k-points, bands at 121 k-points): 16 s on 16 vCPUs (AMD EPYC).", "r²SCAN single point with density of states (10 atoms, 147 k-points, 1,176-point k-mesh for the density of states): 15 s on 16 vCPUs (AMD EPYC).", "r²SCAN+SOC single point with density of states (10 atoms, 147 k-points, 1,176-point k-mesh for the density of states): 40 s on 16 vCPUs (AMD EPYC).", "Together these used 48 vCPU-minutes."]}}